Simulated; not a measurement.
{"formula": "SrMg2Ir2B", "space_group": "P4/mmm", "property": "optical response and colour of a metal", "method": {"name": "r²SCAN", "program": "dft", "known_error": "In our tests on 21 metals, its reflectance near 633 nm missed the measured one by 4 percentage points in the median, but by 19 to 28 in copper, TiN and AuAl₂, and in an earlier test by 38 in VN."}, "notes": ["The spectrum is that of independent particles, without local fields or spin–orbit coupling. The free electrons' damping isn't calculated, but taken as 0.1 eV. The transitions between bands are smeared by 0.1 eV, and their lifetimes, which would smooth peaks and dips, are left out.", "A reflectance is a flat surface's at normal incidence, and the colour is that of its mirror reflection in daylight. They and ε are means over polarisations. The film is free-standing and has that mean ε, and the sunlight is AM1.5G. The sphere is far smaller than the wavelength, and a value for a range is a mean over photon energy. The dip is the lowest clear local minimum from 390 to 750 nm, and its place is only rough.", "The lowest plasmon is taken as the first energy at which ε₁ rises through zero with an ε₂ under 2, or under 5 if that zero is sharp. The strongest peak of energy loss can lie far higher. Over 8 eV ε₁ often grazes zero, so the plasmon can be many eV wide, and another zero could have counted. Its energy hasn't been tested against measurement."], "structure": {"cell": {"a": 4.22, "c": 6.281}, "sites": [["Sr", "1a", 0, 0, 0], ["Mg", "2h", 0.5, 0.5, 0.2492], ["Ir", "2e", 0, 0.5, 0.5], ["B", "1b", 0, 0, 0.5]], "relaxed_in": "r²SCAN", "starting_structure": "a calculated one from the Alexandria database"}, "values": {"unscreened_plasma_energy_of_free_electrons_eV": 3.77, "least_unscreened_plasma_energy_over_polarisations_eV": 3.66, "polarisation_of_plasmon_and_onset": "none, as they are those of the mean ε", "lowest_plasmon_eV": 13.03, "interband_onset_eV": null, "reflectance_percent": {"450 nm": 36, "550 nm": 31, "633 nm": 45, "650 nm": 46}, "permittivity_at_633_nm": {"ε1": 1.1, "ε2": 10}, "dip_in_reflectance": {"wavelength_nm": 570, "reflectance_percent": 30}, "interband_ε2": {"0.5 eV": 15, "0.75 eV": 13, "1 eV": 14, "1.25 eV": 14, "1.5 eV": 9.0, "2 eV": 9.4, "3 eV": 11, "5 eV": 4.2}, "colour_CIELAB": {"L*": 64, "a*": 9, "b*": -3, "C*": 10}, "sunlight_absorbed_by_an_opaque_piece_percent": 55, "daylight_through_a_10_nm_film_percent": 45, "width_of_hyperbolic_range_eV": 0.0, "absorption_of_a_small_sphere_in_water_um2_per_um3": {"400 to 700 nm": 16, "700 to 1350 nm": 9.5}, "mean_interband_ε2_from_800_to_2500_nm": 14}, "ground_state": {"method": "r²SCAN", "program": "dft", "energy_above_hull_meV_per_atom": 85, "magnetic_order": "none"}, "notes_on_the_results": {"notes": ["The free electrons' plasma energy is 3.77 eV (3.7 across c and 4.0 along c). The mean ε₁ first rises through zero at 0.94 eV, but with an ε₂ of 15 that is too damped to count as a plasmon. The lowest zero that is sharp, or has little loss, is the plasmon at 13.03 eV. By axis, the lowest plasmons are: none under 8 eV (a zero at 0.81 eV is too damped) across c and 1.60 eV along c.", "Up to 8 eV, the mean ε₂ of the transitions between bands has 5 peaks, of which the lowest in energy and the most prominent are 18 at 0.6 eV, 17 at 1.1 eV, 14 at 1.8 eV and 15 at 3.6 eV. It is already over 1 at 0.3 eV, the lowest energy that is looked at, so no onset is given. A clear window, in which it stays under 1 just above the plasmon, is looked for only where the plasmon lies under 5 eV.", "At 633 nm, by axis, ε is 3.2 + 13i across c and −3.3 + 5.1i along c. Depending on the polarisation, it reflects 43% across c and 50% along c, a contrast of 7 points.", "Between 0.5 and 5 eV, a small sphere of it in water absorbs with its most prominent peak at 4.87 eV, where its cross-section for each volume is 89 μm² per μm³ and ε is −1.2 + 4.6i for the polarisation that absorbs most. The sphere's plasmon needs ε₁ near −3.5 and a small ε₂.", "From 6.70 eV to 8 eV, the highest that is looked at, ε₁ is negative for one polarisation and positive for another, and that is the widest of several such stretches. But to count as hyperbolic it has to be larger in size than ε₂ in both, and no such range is 0.05 eV wide. Within that stretch it comes nearest at 7.82 eV, where ε is −1.2 + 4.1i across c and 1.2 + 4.0i along c."]}, "run_times": {"this_property": ["r²SCAN single point with independent-particle optics (6 atoms, 500 k-points, 84 bands, k·p interpolation between the k-points): 51 s on 4 vCPUs (AMD EPYC)."]}}